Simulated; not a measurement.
{"formula": "V5RhIr4", "space_group": "P4/mmm", "property": "Mössbauer parameters", "of": {"nucleus": "193Ir"}, "method": {"name": "r²SCAN", "program": "dft", "known_error": "These runs use the DFT code's usual PAW data, as the ground state did."}, "notes": ["The hyperfine field rests on the calculated magnetic order, leaves out its orbital and dipolar parts, which can be as large, and isn't given as a value. It has hardly been tested at this nucleus, and may be several times off.", "Spin–orbit coupling is left out, which can move the gradients at and beside Ir. In our tests it moved some heavy elements' by next to nothing, and Bi's in Bi₂Se₃ by over half.", "The gradients are those of the magnetic state, whose order, uneven filling of the orbitals or slight distortion can give a site a gradient or an asymmetry that the structure's symmetry forbids.", "The remaining notes are on the crystal's structure and ground state.", "r²SCAN can give a metal moments that are too large, or that the real one lacks, and can choose the wrong order."], "caution": "The crystal's structure or ground state is in some doubt; see the notes after the results.", "values": {"sites": {"Ir1": {"isomer_shift_mm_per_s": 1.32, "quadrupole_splitting_mm_per_s": 1.56, "Vzz_1e21_V_per_m2": 10.1, "asymmetry": 0, "Vzz_axis": "along c", "contact_hyperfine_field_T": null}, "Ir2": {"isomer_shift_mm_per_s": 1.35, "quadrupole_splitting_mm_per_s": 1.24, "Vzz_1e21_V_per_m2": 8.02, "asymmetry": 0, "Vzz_axis": "along c", "contact_hyperfine_field_T": null}}, "mean_isomer_shift_mm_per_s": 1.34}, "structure": {"cell": {"a": 2.75, "c": 18.088}, "sites": [["V", "1a", 0, 0, 0], ["V", "2g", 0, 0, 0.2004], ["V", "2g", 0, 0, 0.4], ["Rh", "1d", 0.5, 0.5, 0.5], ["Ir", "2h", 0.5, 0.5, 0.0995], ["Ir", "2h", 0.5, 0.5, 0.3017]], "relaxed_in": "r²SCAN", "starting_structure": "a calculated one from the Alexandria database"}, "ground_state": {"method": "r²SCAN", "program": "dft", "energy_above_hull_meV_per_atom": 49, "magnetic_order": "ferromagnetic", "kind_of_order_is_decided_in_this_method": false}, "notes_on_the_results": {"notes": ["The parameters are for atoms at rest. Velocities are for the γ ray of 73 keV. The splitting has the sign of eQVzz, for the ground level's tabulated quadrupole moment Q of +751 mb (Stone, IAEA, INDC(NDS)-0833, 2021). A site's number counts its element's sites in the structure's order.", "At Ir1 the calculation gives a contact hyperfine field of −25.0 T, counted as positive along the crystal's net spin moment.", "At Ir2 the calculation gives a contact hyperfine field of −25.4 T, counted as positive along the crystal's net spin moment.", "The isomer shift is against Ir metal, from the density at the nucleus by a straight line that is fitted to the measured shifts of 7 sites. So few sites make the known error itself unsure, and five of them are complex ions, which we calculated in salts of our own choice.", "The remaining notes are on the crystal's structure and ground state.", "The magnetic order is undecided, since the lowest states are too close to rank with confidence."]}, "run_times": {"this_property": ["r²SCAN single point with electric field gradients (10 atoms, 2,904 k-points, spin-polarised): 2.7 min on 16 vCPUs (Intel Xeon).", "r²SCAN single point with electric field gradients on a coarser k-mesh as a check (10 atoms, 1,352 k-points, spin-polarised): 13 min on 4 vCPUs (Intel Xeon).", "Together these used 97 vCPU-minutes."]}}